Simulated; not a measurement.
{"material": "amorphous Ta₀.₈Ge₀.₂O₂.₄ on 4H-SiC", "family": "amorphous insulators on GaN and silicon carbide", "design": {"channel": "4H-SiC", "host": "Ta", "guest": "Ge", "share": 0.2, "nitrogen": 0}, "what": "one periodic stack of amorphous Ta₀.₈Ge₀.₂O₂.₄ and 4H-SiC(0001), with two interfaces", "formula": "Ta24C120Ge6H24O84Si120", "method": "Quenched from the melt with the learned potential PET-MAD, and partly relaxed in r²SCAN with the channel's inner planes held. The barriers use this stack's line-up, HSE06 edges for the channel, and dielectric-dependent PBE0 edges for the vibrating glass. The channel is two mirrored halves, whose backs are capped with hydrogen and face each other across a gap.", "check_against_measurements": {"summary": "Barriers for holes were compared with 18 photoemission values from three groups, mostly of simple oxides on GaN. A change of insulator within one group's values was 0.63 eV off, against 1.03 eV for predicting no change, but among the metal oxides alone it was hardly better than predicting no change. Barriers for electrons failed the same check (1.6 eV off, no better than no change), and oxynitrides, the interface's own dipole and the other properties are unchecked.", "properties": {"barrier for holes": {"bar": "missed, with an error in a change of 0.63 eV, where 0.5 was allowed and predicting no change gives 1.03", "least_change_taken_as_resolved": "0.65 eV"}}, "failed": {"barrier for electrons": "an error in a change of 1.63 eV, against a bar of 0.50 and 1.60 for predicting no change"}}, "known_limit": "Against 12 measured cases on GaN and SiC, ten of this method's conduction edges were within about 0.8 eV, as often high as low. MgO's was about 3 eV too low, and that of an oxide of Al and Ti 1.5 eV too high. So a change in the barrier for electrons between insulators was no better than predicting none.", "caveats": ["By our own rule, a cell is partly crystallised if its cations' strongest Bragg peak is over half a perfect crystal's. Glassy ones have 0.15 to 0.4 of it, and some lie between.", "The hybrid's gaps of these glasses can miss those of real films by about 2 eV either way. Silica's is 9.9 eV against a measured 8.9 (Afanas'ev and Stesmans, 2000), and MgO's barriers on GaN are 2.3 eV for holes and 0.1 for electrons, against a measured 1.2 and 2.8 (Supardan and colleagues, 2019)."], "quench_ps": 13.8, "partly_crystallised": false, "strongest_bragg_peak_of_the_cations": 0.308, "barriers_ev": {"electrons": 0.533, "holes": 2.12}, "r2scan_gap_at_one_k_point_ev": 2.089, "largest_force_left_ev_angstrom": 0.281, "structure_from_learned_potential": {"lattice_angstrom": [[9.228, 5.328, 0.0], [-9.228, 5.328, 0.0], [0.0, 0.0, 46.21]], "sites_fractional": [["Si", 0.9969, 0.4995, 0.5933], ["Si", 0.1633, 0.8328, 0.5922], ["Si", 0.9965, 0.9939, 0.5938], ["Si", 0.1642, 0.3376, 0.5946], ["Si", 0.3347, 0.6727, 0.5951], ["Si", 0.3348, 0.1724, 0.5939], ["Si", 0.5001, 0.4977, 0.5937], ["Si", 0.6664, 0.831, 0.5952], ["Si", 0.4991, 0.0001, 0.5939], ["Si", 0.666, 0.3358, 0.5922], ["Si", 0.8331, 0.6661, 0.591], ["Si", 0.8373, 0.1706, 0.5952], ["C", 0.1661, 0.6662, 0.5798], ["C", 0.3325, 0.0021, 0.58], ["C", 0.164, 0.1676, 0.581], ["C", 0.3337, 0.5031, 0.581], ["C", 0.5011, 0.8345, 0.58], ["C", 0.4996, 0.3336, 0.5783], ["C", 0.6653, 0.6658, 0.5795], ["C", 0.8322, 0.0004, 0.5808], ["C", 0.6675, 0.1672, 0.5807], ["C", 0.8329, 0.4997, 0.5782], ["C", 0.9987, 0.8325, 0.5777], ["C", 0.9995, 0.3351, 0.5791], ["Si", 0.1667, 0.6662, 0.539], ["Si", 0.3333, 0.0007, 0.5391], ["Si", 0.1659, 0.1669, 0.5396], ["Si", 0.3332, 0.5008, 0.5396], ["Si", 0.5003, 0.8333, 0.5393], ["Si", 0.4998, 0.3333, 0.5384], ["Si", 0.666, 0.6667, 0.5389], ["Si", 0.8329, 0.0001, 0.5396], ["Si", 0.667, 0.1664, 0.5393], ["Si", 0.8334, 0.4998, 0.5382], ["Si", 0.9998, 0.8334, 0.538], ["Si", 0.9999, 0.3334, 0.5389], ["C", 0.1667, 0.5, 0.525], ["C", 0.3333, 0.8333, 0.525], ["C", 0.1667, 1.0, 0.525], ["C", 0.3333, 0.3333, 0.525], ["C", 0.5, 0.6667, 0.525], ["C", 0.5, 0.1667, 0.525], ["C", 0.6667, 0.5, 0.525], ["C", 0.8333, 0.8333, 0.525], ["C", 0.6667, 1.0, 0.525], ["C", 0.8333, 0.3333, 0.525], ["C", 0.0, 0.6667, 0.525], ["C", 0.0, 0.1667, 0.525], ["Si", 0.1667, 0.5, 0.4841], ["Si", 0.3333, 0.8333, 0.4841], ["Si", 0.1667, 1.0, 0.4841], ["Si", 0.3333, 0.3333, 0.4841], ["Si", 0.5, 0.6667, 0.4841], ["Si", 0.5, 0.1667, 0.4841], ["Si", 0.6667, 0.5, 0.4841], ["Si", 0.8333, 0.8333, 0.4841], ["Si", 0.6667, 1.0, 0.4841], ["Si", 0.8333, 0.3333, 0.4841], ["Si", 0.0, 0.6667, 0.4841], ["Si", 0.0, 0.1667, 0.4841], ["C", 0.1667, 0.6667, 0.4704], ["C", 0.3333, 0.0, 0.4704], ["C", 0.1667, 0.1667, 0.4704], ["C", 0.3333, 0.5, 0.4704], ["C", 0.5, 0.8333, 0.4704], ["C", 0.5, 0.3333, 0.4704], ["C", 0.6667, 0.6667, 0.4704], ["C", 0.8333, 0.0, 0.4704], ["C", 0.6667, 0.1667, 0.4704], ["C", 0.8333, 0.5, 0.4704], ["C", 0.0, 0.8333, 0.4704], ["C", 0.0, 0.3333, 0.4704], ["Si", 0.1667, 0.6667, 0.4296], ["Si", 0.3333, 0.0, 0.4296], ["Si", 0.1667, 0.1667, 0.4296], ["Si", 0.3333, 0.5, 0.4296], ["Si", 0.5, 0.8333, 0.4296], ["Si", 0.5, 0.3333, 0.4296], ["Si", 0.6667, 0.6667, 0.4296], ["Si", 0.8333, 0.0, 0.4296], ["Si", 0.6667, 0.1667, 0.4296], ["Si", 0.8333, 0.5, 0.4296], ["Si", 0.0, 0.8333, 0.4296], ["Si", 0.0, 0.3333, 0.4296], ["C", 1.0, 0.5, 0.4161], ["C", 0.1667, 0.8333, 0.4161], ["C", 0.0, 0.0, 0.4161], ["C", 0.1667, 0.3333, 0.4161], ["C", 0.3333, 0.6667, 0.4161], ["C", 0.3333, 0.1667, 0.4161], ["C", 0.5, 0.5, 0.4161], ["C", 0.6667, 0.8333, 0.4161], ["C", 0.5, 1.0, 0.4161], ["C", 0.6667, 0.3333, 0.4161], ["C", 0.8333, 0.6667, 0.4161], ["C", 0.8333, 0.1667, 0.4161], ["Si", 1.0, 0.5, 0.3751], ["Si", 0.1667, 0.8333, 0.3751], ["Si", 0.0, 0.0, 0.3751], ["Si", 0.1667, 0.3333, 0.3751], ["Si", 0.3333, 0.6667, 0.3751], ["Si", 0.3333, 0.1667, 0.3751], ["Si", 0.5, 0.5, 0.3751], ["Si", 0.6667, 0.8333, 0.3751], ["Si", 0.5, 1.0, 0.3751], ["Si", 0.6667, 0.3333, 0.3751], ["Si", 0.8333, 0.6667, 0.3751], ["Si", 0.8333, 0.1667, 0.3751], ["C", 0.1667, 0.6667, 0.3614], ["C", 0.3333, 0.0, 0.3614], ["C", 0.1667, 0.1667, 0.3614], ["C", 0.3333, 0.5, 0.3614], ["C", 0.5, 0.8333, 0.3614], ["C", 0.5, 0.3333, 0.3614], ["C", 0.6667, 0.6667, 0.3614], ["C", 0.8333, 0.0, 0.3614], ["C", 0.6667, 0.1667, 0.3614], ["C", 0.8333, 0.5, 0.3614], ["C", 0.0, 0.8333, 0.3614], ["C", 0.0, 0.3333, 0.3614], ["H", 0.1667, 0.6667, 0.3383], ["H", 0.3333, 0.0, 0.3383], ["H", 0.1667, 0.1667, 0.3383], ["H", 0.3333, 0.5, 0.3383], ["H", 0.5, 0.8333, 0.3383], ["H", 0.5, 0.3333, 0.3383], ["H", 0.6667, 0.6667, 0.3383], ["H", 0.8333, 0.0, 0.3383], ["H", 0.6667, 0.1667, 0.3383], ["H", 0.8333, 0.5, 0.3383], ["H", 0.0, 0.8333, 0.3383], ["H", 0.0, 0.3333, 0.3383], ["Si", 0.0025, 0.5026, 0.001], ["Si", 0.1684, 0.8337, 0.0004], ["Si", 0.0006, 0.0001, 0.9985], ["Si", 0.1643, 0.331, 0.9993], ["Si", 0.3312, 0.6672, 0.0003], ["Si", 0.3299, 0.1685, 0.9983], ["Si", 0.5005, 0.5009, 0.9999], ["Si", 0.667, 0.8345, 0.0007], ["Si", 0.5053, 0.0032, 0.9987], ["Si", 0.6659, 0.3302, 0.9981], ["Si", 0.8292, 0.6667, 0.9993], ["Si", 0.8338, 0.1708, 0.9997], ["C", 0.1667, 0.668, 0.015], ["C", 0.3364, 0.0038, 0.0121], ["C", 0.1651, 0.1661, 0.0135], ["C", 0.3319, 0.4986, 0.0128], ["C", 0.5, 0.8347, 0.0132], ["C", 0.4995, 0.3329, 0.0122], ["C", 0.6647, 0.6672, 0.0145], ["C", 0.8347, 0.0024, 0.0126], ["C", 0.6676, 0.1676, 0.0139], ["C", 0.8319, 0.4996, 0.0124], ["C", 0.9994, 0.8336, 0.0127], ["C", 0.0009, 0.3344, 0.0139], ["Si", 0.1665, 0.6669, 0.0549], ["Si", 0.3343, 0.0012, 0.0537], ["Si", 0.1664, 0.1665, 0.0542], ["Si", 0.3329, 0.4995, 0.0541], ["Si", 0.5, 0.8338, 0.0542], ["Si", 0.4999, 0.333, 0.0537], ["Si", 0.6662, 0.6666, 0.0547], ["Si", 0.8339, 0.0006, 0.054], ["Si", 0.6668, 0.1669, 0.0543], ["Si", 0.8327, 0.4997, 0.0538], ["Si", 0.9997, 0.8334, 0.0539], ["Si", 0.0002, 0.3334, 0.0545], ["C", 0.1667, 0.5, 0.068], ["C", 0.3333, 0.8333, 0.068], ["C", 0.1667, 1.0, 0.068], ["C", 0.3333, 0.3333, 0.068], ["C", 0.5, 0.6667, 0.068], ["C", 0.5, 0.1667, 0.068], ["C", 0.6667, 0.5, 0.068], ["C", 0.8333, 0.8333, 0.068], ["C", 0.6667, 1.0, 0.068], ["C", 0.8333, 0.3333, 0.068], ["C", 0.0, 0.6667, 0.068], ["C", 0.0, 0.1667, 0.068], ["Si", 0.1667, 0.5, 0.109], ["Si", 0.3333, 0.8333, 0.109], ["Si", 0.1667, 1.0, 0.109], ["Si", 0.3333, 0.3333, 0.109], ["Si", 0.5, 0.6667, 0.109], ["Si", 0.5, 0.1667, 0.109], ["Si", 0.6667, 0.5, 0.109], ["Si", 0.8333, 0.8333, 0.109], ["Si", 0.6667, 1.0, 0.109], ["Si", 0.8333, 0.3333, 0.109], ["Si", 0.0, 0.6667, 0.109], ["Si", 0.0, 0.1667, 0.109], ["C", 0.1667, 0.6667, 0.1226], ["C", 0.3333, 0.0, 0.1226], ["C", 0.1667, 0.1667, 0.1226], ["C", 0.3333, 0.5, 0.1226], ["C", 0.5, 0.8333, 0.1226], ["C", 0.5, 0.3333, 0.1226], ["C", 0.6667, 0.6667, 0.1226], ["C", 0.8333, 0.0, 0.1226], ["C", 0.6667, 0.1667, 0.1226], ["C", 0.8333, 0.5, 0.1226], ["C", 0.0, 0.8333, 0.1226], ["C", 0.0, 0.3333, 0.1226], ["Si", 0.1667, 0.6667, 0.1635], ["Si", 0.3333, 0.0, 0.1635], ["Si", 0.1667, 0.1667, 0.1635], ["Si", 0.3333, 0.5, 0.1635], ["Si", 0.5, 0.8333, 0.1635], ["Si", 0.5, 0.3333, 0.1635], ["Si", 0.6667, 0.6667, 0.1635], ["Si", 0.8333, 0.0, 0.1635], ["Si", 0.6667, 0.1667, 0.1635], ["Si", 0.8333, 0.5, 0.1635], ["Si", 0.0, 0.8333, 0.1635], ["Si", 0.0, 0.3333, 0.1635], ["C", 1.0, 0.5, 0.177], ["C", 0.1667, 0.8333, 0.177], ["C", 0.0, 0.0, 0.177], ["C", 0.1667, 0.3333, 0.177], ["C", 0.3333, 0.6667, 0.177], ["C", 0.3333, 0.1667, 0.177], ["C", 0.5, 0.5, 0.177], ["C", 0.6667, 0.8333, 0.177], ["C", 0.5, 1.0, 0.177], ["C", 0.6667, 0.3333, 0.177], ["C", 0.8333, 0.6667, 0.177], ["C", 0.8333, 0.1667, 0.177], ["Si", 1.0, 0.5, 0.2179], ["Si", 0.1667, 0.8333, 0.2179], ["Si", 0.0, 0.0, 0.2179], ["Si", 0.1667, 0.3333, 0.2179], ["Si", 0.3333, 0.6667, 0.2179], ["Si", 0.3333, 0.1667, 0.2179], ["Si", 0.5, 0.5, 0.2179], ["Si", 0.6667, 0.8333, 0.2179], ["Si", 0.5, 1.0, 0.2179], ["Si", 0.6667, 0.3333, 0.2179], ["Si", 0.8333, 0.6667, 0.2179], ["Si", 0.8333, 0.1667, 0.2179], ["C", 0.1667, 0.6667, 0.2316], ["C", 0.3333, 0.0, 0.2316], ["C", 0.1667, 0.1667, 0.2316], ["C", 0.3333, 0.5, 0.2316], ["C", 0.5, 0.8333, 0.2316], ["C", 0.5, 0.3333, 0.2316], ["C", 0.6667, 0.6667, 0.2316], ["C", 0.8333, 0.0, 0.2316], ["C", 0.6667, 0.1667, 0.2316], ["C", 0.8333, 0.5, 0.2316], ["C", 0.0, 0.8333, 0.2316], ["C", 0.0, 0.3333, 0.2316], ["H", 0.1667, 0.6667, 0.2547], ["H", 0.3333, 0.0, 0.2547], ["H", 0.1667, 0.1667, 0.2547], ["H", 0.3333, 0.5, 0.2547], ["H", 0.5, 0.8333, 0.2547], ["H", 0.5, 0.3333, 0.2547], ["H", 0.6667, 0.6667, 0.2547], ["H", 0.8333, 0.0, 0.2547], ["H", 0.6667, 0.1667, 0.2547], ["H", 0.8333, 0.5, 0.2547], ["H", 0.0, 0.8333, 0.2547], ["H", 0.0, 0.3333, 0.2547], ["O", 0.1474, 0.3146, 0.9635], ["O", 0.041, 0.6101, 0.8191], ["Ta", 0.961, 0.8027, 0.8961], ["Ge", 0.0091, 0.8254, 0.6476], ["O", 0.6413, 0.4595, 0.6742], ["O", 0.0523, 0.1005, 0.7969], ["Ta", 0.1662, 0.5567, 0.7245], ["O", 0.3082, 0.3909, 0.8219], ["Ta", 0.3983, 0.6999, 0.8844], ["Ta", 0.0078, 0.3286, 0.6585], ["Ta", 0.8593, 0.0926, 0.8773], ["O", 0.0426, 0.2476, 0.8623], ["Ta", 0.02, 0.2097, 0.7672], ["O", 0.3946, 0.0198, 0.7297], ["O", 0.652, 0.196, 0.8159], ["O", 0.67, 0.8302, 0.965], ["O", 0.805, 0.667, 0.9649], ["O", 0.1319, 0.4928, 0.6857], ["O", 0.1784, 0.8268, 0.9656], ["O", 0.3068, 0.5048, 0.8748], ["O", 0.2796, 0.2658, 0.9034], ["Ta", 0.9976, 0.35, 0.9369], ["O", 0.8336, 0.331, 0.9194], ["O", 0.2077, 0.9872, 0.7696], ["Ge", 0.4714, 0.338, 0.6529], ["Ge", 0.6964, 0.0676, 0.8044], ["Ta", 0.8827, 0.6687, 0.7388], ["O", 0.3534, 0.8096, 0.914], ["O", 0.7041, 0.6724, 0.8264], ["O", 0.373, 0.2007, 0.8054], ["O", 0.9422, 0.6755, 0.6731], ["O", 0.3461, 0.1958, 0.6286], ["O", 0.3059, 0.1735, 0.9629], ["Ta", 0.4164, 0.3829, 0.7817], ["Ta", 0.6448, 0.6736, 0.9419], ["Ta", 0.348, 0.9211, 0.766], ["O", 0.503, 0.4868, 0.6284], ["O", 0.3369, 0.6933, 0.6303], ["O", 0.1526, 0.9975, 0.9093], ["Ta", 0.165, 0.0182, 0.8083], ["O", 0.0023, 0.5955, 0.7261], ["Ge", 0.4148, 0.8493, 0.6536], ["O", 0.8569, 0.191, 0.7864], ["O", 0.664, 0.8216, 0.6298], ["O", 0.945, 0.7138, 0.8626], ["O", 0.456, 0.1015, 0.8559], ["O", 0.9743, 0.8594, 0.7295], ["O", 0.8467, 0.665, 0.6264], ["O", 0.0019, 0.8457, 0.8173], ["O", 0.0074, 0.1909, 0.9181], ["O", 0.3603, 0.6905, 0.8117], ["O", 0.494, 0.9965, 0.6289], ["Ta", 0.3548, 0.1367, 0.8831], ["O", 0.3656, 0.5697, 0.7213], ["O", 0.7487, 0.4533, 0.843], ["O", 0.8372, 0.1917, 0.9644], ["O", 0.8619, 0.1921, 0.6299], ["O", 0.6996, 0.6086, 0.7235], ["O", 0.8977, 0.9448, 0.882], ["O", 0.4552, 0.1875, 0.6762], ["Ta", 0.5583, 0.7174, 0.8156], ["O", 0.6584, 0.308, 0.9632], ["O", 0.4494, 0.3268, 0.8633], ["O", 0.1511, 0.3528, 0.6295], ["O", 0.2668, 0.7351, 0.7498], ["O", 0.5321, 0.0174, 0.9634], ["Ta", 0.8156, 0.4911, 0.6565], ["O", 0.0121, 0.0096, 0.9629], ["O", 0.828, 0.892, 0.6818], ["O", 0.8641, 0.6401, 0.7785], ["O", 0.5424, 0.8536, 0.6773], ["Ta", 0.569, 0.2951, 0.8302], ["O", 0.2625, 0.7385, 0.8632], ["O", 0.9862, 0.961, 0.6282], ["O", 0.977, 0.4882, 0.6286], ["O", 0.7104, 0.0686, 0.9055], ["O", 0.5373, 0.9981, 0.7786], ["Ta", 0.998, 0.0212, 0.7021], ["O", 0.4917, 0.1566, 0.9136], ["O", 0.2037, 0.1215, 0.7134], ["O", 0.7634, 0.0654, 0.843], ["O", 0.5094, 0.5109, 0.9641], ["O", 0.3192, 0.6698, 0.9657], ["O", 0.6814, 0.8932, 0.7993], ["O", 0.9404, 0.0842, 0.7369], ["O", 0.1445, 0.5152, 0.9184], ["Ta", 0.3079, 0.0389, 0.6956], ["O", 0.6684, 0.3538, 0.6272], ["O", 0.0638, 0.3928, 0.7459], ["O", 0.1506, 0.826, 0.6271], ["O", 0.5138, 0.678, 0.9153], ["O", 0.2009, 0.1029, 0.8521], ["Ge", 0.2259, 0.7213, 0.8262], ["O", 0.463, 0.3793, 0.7411], ["O", 0.6022, 0.4157, 0.7971], ["Ta", 0.1966, 0.7008, 0.9377], ["Ta", 0.6464, 0.1625, 0.9344], ["O", 0.0103, 0.1888, 0.6816], ["O", 0.1075, 0.956, 0.6752], ["Ta", 0.8673, 0.6352, 0.822], ["O", 0.2983, 0.8693, 0.6772], ["O", 0.3793, 0.3884, 0.6797], ["O", 0.0457, 0.7118, 0.917], ["O", 0.5422, 0.7699, 0.8567], ["O", 0.2266, 0.3147, 0.7677], ["O", 0.4988, 0.5858, 0.7835], ["O", 0.02, 0.5054, 0.9657], ["Ge", 0.6427, 0.7628, 0.6687], ["Ta", 0.1577, 0.1484, 0.9355], ["O", 0.7744, 0.6962, 0.9113], ["Ta", 0.2463, 0.3217, 0.858], ["Ta", 0.4921, 0.5057, 0.71], ["O", 0.8538, 0.3596, 0.6752], ["O", 0.2765, 0.8908, 0.8095]]}, "structure_after_r2scan": {"lattice_angstrom": [[9.228, 5.328, 0.0], [-9.228, 5.328, 0.0], [0.0, 0.0, 46.21]], "sites_fractional": [["Si", 0.9983, 0.4967, 0.5932], ["Si", 0.1654, 0.8316, 0.5922], ["Si", 0.9981, 0.9915, 0.594], ["Si", 0.1649, 0.3347, 0.5947], ["Si", 0.3342, 0.668, 0.5939], ["Si", 0.3375, 0.1721, 0.5946], ["Si", 0.5012, 0.4966, 0.5941], ["Si", 0.6683, 0.831, 0.5911], ["Si", 0.5008, 0.9984, 0.5933], ["Si", 0.6677, 0.3344, 0.5918], ["Si", 0.8349, 0.6639, 0.5909], ["Si", 0.8375, 0.1672, 0.595], ["C", 0.1668, 0.6647, 0.58], ["C", 0.3343, 0.0013, 0.5807], ["C", 0.1654, 0.1655, 0.5819], ["C", 0.3342, 0.5002, 0.5812], ["C", 0.5007, 0.8324, 0.5794], ["C", 0.5009, 0.333, 0.5787], ["C", 0.6666, 0.6637, 0.5793], ["C", 0.8353, 0.9999, 0.5803], ["C", 0.6685, 0.1654, 0.5809], ["C", 0.8348, 0.4984, 0.5783], ["C", 0.0004, 0.8312, 0.5781], ["C", 0.0002, 0.3324, 0.5796], ["Si", 0.1663, 0.6657, 0.5388], ["Si", 0.3336, 0.0008, 0.5391], ["Si", 0.1661, 0.1664, 0.5396], ["Si", 0.3332, 0.4999, 0.5394], ["Si", 0.4997, 0.833, 0.5385], ["Si", 0.4998, 0.3332, 0.5385], ["Si", 0.6661, 0.6654, 0.5384], ["Si", 0.8342, 0.0007, 0.5389], ["Si", 0.6671, 0.1662, 0.5391], ["Si", 0.8339, 0.4997, 0.5381], ["Si", 0.0001, 0.8332, 0.538], ["Si", 0.9999, 0.333, 0.5388], ["C", 0.1667, 0.5, 0.525], ["C", 0.3333, 0.8333, 0.525], ["C", 0.1667, 1.0, 0.525], ["C", 0.3333, 0.3333, 0.525], ["C", 0.5, 0.6667, 0.525], ["C", 0.5, 0.1667, 0.525], ["C", 0.6667, 0.5, 0.525], ["C", 0.8333, 0.8333, 0.525], ["C", 0.6667, 1.0, 0.525], ["C", 0.8333, 0.3333, 0.525], ["C", 0.0, 0.6667, 0.525], ["C", 0.0, 0.1667, 0.525], ["Si", 0.1667, 0.5, 0.4841], ["Si", 0.3333, 0.8333, 0.4841], ["Si", 0.1667, 1.0, 0.4841], ["Si", 0.3333, 0.3333, 0.4841], ["Si", 0.5, 0.6667, 0.4841], ["Si", 0.5, 0.1667, 0.4841], ["Si", 0.6667, 0.5, 0.4841], ["Si", 0.8333, 0.8333, 0.4841], ["Si", 0.6667, 1.0, 0.4841], ["Si", 0.8333, 0.3333, 0.4841], ["Si", 0.0, 0.6667, 0.4841], ["Si", 0.0, 0.1667, 0.4841], ["C", 0.1667, 0.6667, 0.4704], ["C", 0.3333, 0.0, 0.4704], ["C", 0.1667, 0.1667, 0.4704], ["C", 0.3333, 0.5, 0.4704], ["C", 0.5, 0.8333, 0.4704], ["C", 0.5, 0.3333, 0.4704], ["C", 0.6667, 0.6667, 0.4704], ["C", 0.8333, 0.0, 0.4704], ["C", 0.6667, 0.1667, 0.4704], ["C", 0.8333, 0.5, 0.4704], ["C", 0.0, 0.8333, 0.4704], ["C", 0.0, 0.3333, 0.4704], ["Si", 0.1667, 0.6667, 0.4296], ["Si", 0.3333, 0.0, 0.4296], ["Si", 0.1667, 0.1667, 0.4296], ["Si", 0.3333, 0.5, 0.4296], ["Si", 0.5, 0.8333, 0.4296], ["Si", 0.5, 0.3333, 0.4296], ["Si", 0.6667, 0.6667, 0.4296], ["Si", 0.8333, 0.0, 0.4296], ["Si", 0.6667, 0.1667, 0.4296], ["Si", 0.8333, 0.5, 0.4296], ["Si", 0.0, 0.8333, 0.4296], ["Si", 0.0, 0.3333, 0.4296], ["C", 1.0, 0.5, 0.4161], ["C", 0.1667, 0.8333, 0.4161], ["C", 0.0, 0.0, 0.4161], ["C", 0.1667, 0.3333, 0.4161], ["C", 0.3333, 0.6667, 0.4161], ["C", 0.3333, 0.1667, 0.4161], ["C", 0.5, 0.5, 0.4161], ["C", 0.6667, 0.8333, 0.4161], ["C", 0.5, 1.0, 0.4161], ["C", 0.6667, 0.3333, 0.4161], ["C", 0.8333, 0.6667, 0.4161], ["C", 0.8333, 0.1667, 0.4161], ["Si", 1.0, 0.5, 0.3751], ["Si", 0.1667, 0.8333, 0.3751], ["Si", 0.0, 0.0, 0.3751], ["Si", 0.1667, 0.3333, 0.3751], ["Si", 0.3333, 0.6667, 0.3751], ["Si", 0.3333, 0.1667, 0.3751], ["Si", 0.5, 0.5, 0.3751], ["Si", 0.6667, 0.8333, 0.3751], ["Si", 0.5, 1.0, 0.3751], ["Si", 0.6667, 0.3333, 0.3751], ["Si", 0.8333, 0.6667, 0.3751], ["Si", 0.8333, 0.1667, 0.3751], ["C", 0.1667, 0.6667, 0.3614], ["C", 0.3333, 0.0, 0.3614], ["C", 0.1667, 0.1667, 0.3614], ["C", 0.3333, 0.5, 0.3614], ["C", 0.5, 0.8333, 0.3614], ["C", 0.5, 0.3333, 0.3614], ["C", 0.6667, 0.6667, 0.3614], ["C", 0.8333, 0.0, 0.3614], ["C", 0.6667, 0.1667, 0.3614], ["C", 0.8333, 0.5, 0.3614], ["C", 0.0, 0.8333, 0.3614], ["C", 0.0, 0.3333, 0.3614], ["H", 0.1667, 0.6667, 0.3383], ["H", 0.3333, 0.0, 0.3383], ["H", 0.1667, 0.1667, 0.3383], ["H", 0.3333, 0.5, 0.3383], ["H", 0.5, 0.8333, 0.3383], ["H", 0.5, 0.3333, 0.3383], ["H", 0.6667, 0.6667, 0.3383], ["H", 0.8333, 0.0, 0.3383], ["H", 0.6667, 0.1667, 0.3383], ["H", 0.8333, 0.5, 0.3383], ["H", 0.0, 0.8333, 0.3383], ["H", 0.0, 0.3333, 0.3383], ["Si", 0.0018, 0.5015, 0.0011], ["Si", 0.166, 0.8328, 0.001], ["Si", 0.9977, 0.9976, 0.9994], ["Si", 0.1632, 0.3295, 0.9996], ["Si", 0.3303, 0.6674, 0.0004], ["Si", 0.3283, 0.1663, 0.9988], ["Si", 0.4983, 0.4992, 0.0003], ["Si", 0.6648, 0.8322, 0.0004], ["Si", 0.5048, 0.0016, 0.9993], ["Si", 0.6654, 0.3297, 0.9984], ["Si", 0.8271, 0.6659, 0.999], ["Si", 0.8332, 0.1698, 0.0], ["C", 0.1654, 0.6672, 0.0149], ["C", 0.3352, 0.0022, 0.0121], ["C", 0.1638, 0.1646, 0.0136], ["C", 0.3305, 0.4982, 0.0126], ["C", 0.4992, 0.8334, 0.0133], ["C", 0.4983, 0.3315, 0.0121], ["C", 0.6632, 0.6658, 0.0144], ["C", 0.8325, 0.0007, 0.0125], ["C", 0.6671, 0.1671, 0.014], ["C", 0.8315, 0.4994, 0.012], ["C", 0.9974, 0.8318, 0.0129], ["C", 0.0001, 0.3336, 0.0139], ["Si", 0.1663, 0.6666, 0.055], ["Si", 0.3342, 0.0009, 0.0539], ["Si", 0.1661, 0.1662, 0.0543], ["Si", 0.3326, 0.4995, 0.0541], ["Si", 0.4999, 0.8334, 0.0543], ["Si", 0.4997, 0.3326, 0.0538], ["Si", 0.6659, 0.6664, 0.0547], ["Si", 0.8332, 0.0002, 0.0541], ["Si", 0.6667, 0.1668, 0.0544], ["Si", 0.8327, 0.4998, 0.0538], ["Si", 0.9991, 0.8328, 0.0541], ["Si", 0.0, 0.3332, 0.0546], ["C", 0.1667, 0.5, 0.068], ["C", 0.3333, 0.8333, 0.068], ["C", 0.1667, 1.0, 0.068], ["C", 0.3333, 0.3333, 0.068], ["C", 0.5, 0.6667, 0.068], ["C", 0.5, 0.1667, 0.068], ["C", 0.6667, 0.5, 0.068], ["C", 0.8333, 0.8333, 0.068], ["C", 0.6667, 1.0, 0.068], ["C", 0.8333, 0.3333, 0.068], ["C", 0.0, 0.6667, 0.068], ["C", 0.0, 0.1667, 0.068], ["Si", 0.1667, 0.5, 0.109], ["Si", 0.3333, 0.8333, 0.109], ["Si", 0.1667, 1.0, 0.109], ["Si", 0.3333, 0.3333, 0.109], ["Si", 0.5, 0.6667, 0.109], ["Si", 0.5, 0.1667, 0.109], ["Si", 0.6667, 0.5, 0.109], ["Si", 0.8333, 0.8333, 0.109], ["Si", 0.6667, 1.0, 0.109], ["Si", 0.8333, 0.3333, 0.109], ["Si", 0.0, 0.6667, 0.109], ["Si", 0.0, 0.1667, 0.109], ["C", 0.1667, 0.6667, 0.1226], ["C", 0.3333, 0.0, 0.1226], ["C", 0.1667, 0.1667, 0.1226], ["C", 0.3333, 0.5, 0.1226], ["C", 0.5, 0.8333, 0.1226], ["C", 0.5, 0.3333, 0.1226], ["C", 0.6667, 0.6667, 0.1226], ["C", 0.8333, 0.0, 0.1226], ["C", 0.6667, 0.1667, 0.1226], ["C", 0.8333, 0.5, 0.1226], ["C", 0.0, 0.8333, 0.1226], ["C", 0.0, 0.3333, 0.1226], ["Si", 0.1667, 0.6667, 0.1635], ["Si", 0.3333, 0.0, 0.1635], ["Si", 0.1667, 0.1667, 0.1635], ["Si", 0.3333, 0.5, 0.1635], ["Si", 0.5, 0.8333, 0.1635], ["Si", 0.5, 0.3333, 0.1635], ["Si", 0.6667, 0.6667, 0.1635], ["Si", 0.8333, 0.0, 0.1635], ["Si", 0.6667, 0.1667, 0.1635], ["Si", 0.8333, 0.5, 0.1635], ["Si", 0.0, 0.8333, 0.1635], ["Si", 0.0, 0.3333, 0.1635], ["C", 1.0, 0.5, 0.177], ["C", 0.1667, 0.8333, 0.177], ["C", 0.0, 0.0, 0.177], ["C", 0.1667, 0.3333, 0.177], ["C", 0.3333, 0.6667, 0.177], ["C", 0.3333, 0.1667, 0.177], ["C", 0.5, 0.5, 0.177], ["C", 0.6667, 0.8333, 0.177], ["C", 0.5, 1.0, 0.177], ["C", 0.6667, 0.3333, 0.177], ["C", 0.8333, 0.6667, 0.177], ["C", 0.8333, 0.1667, 0.177], ["Si", 1.0, 0.5, 0.2179], ["Si", 0.1667, 0.8333, 0.2179], ["Si", 0.0, 0.0, 0.2179], ["Si", 0.1667, 0.3333, 0.2179], ["Si", 0.3333, 0.6667, 0.2179], ["Si", 0.3333, 0.1667, 0.2179], ["Si", 0.5, 0.5, 0.2179], ["Si", 0.6667, 0.8333, 0.2179], ["Si", 0.5, 1.0, 0.2179], ["Si", 0.6667, 0.3333, 0.2179], ["Si", 0.8333, 0.6667, 0.2179], ["Si", 0.8333, 0.1667, 0.2179], ["C", 0.1667, 0.6667, 0.2316], ["C", 0.3333, 0.0, 0.2316], ["C", 0.1667, 0.1667, 0.2316], ["C", 0.3333, 0.5, 0.2316], ["C", 0.5, 0.8333, 0.2316], ["C", 0.5, 0.3333, 0.2316], ["C", 0.6667, 0.6667, 0.2316], ["C", 0.8333, 0.0, 0.2316], ["C", 0.6667, 0.1667, 0.2316], ["C", 0.8333, 0.5, 0.2316], ["C", 0.0, 0.8333, 0.2316], ["C", 0.0, 0.3333, 0.2316], ["H", 0.1667, 0.6667, 0.2547], ["H", 0.3333, 0.0, 0.2547], ["H", 0.1667, 0.1667, 0.2547], ["H", 0.3333, 0.5, 0.2547], ["H", 0.5, 0.8333, 0.2547], ["H", 0.5, 0.3333, 0.2547], ["H", 0.6667, 0.6667, 0.2547], ["H", 0.8333, 0.0, 0.2547], ["H", 0.6667, 0.1667, 0.2547], ["H", 0.8333, 0.5, 0.2547], ["H", 0.0, 0.8333, 0.2547], ["H", 0.0, 0.3333, 0.2547], ["O", 0.1451, 0.3091, 0.9637], ["O", 0.9993, 0.575, 0.817], ["Ta", 0.9378, 0.7705, 0.8966], ["Ge", 0.0106, 0.8201, 0.6477], ["O", 0.6468, 0.4521, 0.6735], ["O", 0.0514, 0.0879, 0.801], ["Ta", 0.144, 0.5361, 0.7281], ["O", 0.3397, 0.3946, 0.8259], ["Ta", 0.3579, 0.6639, 0.887], ["Ta", 0.0054, 0.3188, 0.6586], ["Ta", 0.8579, 0.0767, 0.8793], ["O", 0.0421, 0.2208, 0.8616], ["Ta", 0.0165, 0.1956, 0.7716], ["O", 0.3851, 0.001, 0.7308], ["O", 0.663, 0.1815, 0.8214], ["O", 0.6638, 0.8241, 0.9646], ["O", 0.8005, 0.6675, 0.9646], ["O", 0.1191, 0.4693, 0.6891], ["O", 0.1712, 0.8269, 0.9658], ["O", 0.2923, 0.4671, 0.8783], ["O", 0.2689, 0.2346, 0.9026], ["Ta", 0.005, 0.3491, 0.937], ["O", 0.8405, 0.329, 0.9195], ["O", 0.2048, 0.9801, 0.7722], ["Ge", 0.4752, 0.3401, 0.6539], ["Ge", 0.6789, 0.0368, 0.8083], ["Ta", 0.86, 0.6529, 0.7371], ["O", 0.3322, 0.8047, 0.912], ["O", 0.6774, 0.6509, 0.8293], ["O", 0.3812, 0.1836, 0.8079], ["O", 0.9462, 0.6711, 0.6735], ["O", 0.3524, 0.196, 0.6298], ["O", 0.3016, 0.1653, 0.963], ["Ta", 0.4135, 0.3584, 0.7861], ["Ta", 0.633, 0.6641, 0.9418], ["Ta", 0.3324, 0.9052, 0.7682], ["O", 0.5048, 0.486, 0.6292], ["O", 0.3348, 0.682, 0.6299], ["O", 0.1462, 0.973, 0.9115], ["Ta", 0.1438, 0.9827, 0.8124], ["O", 0.9743, 0.5685, 0.7275], ["Ge", 0.4062, 0.8367, 0.6515], ["O", 0.8356, 0.1424, 0.7873], ["O", 0.6643, 0.8144, 0.6265], ["O", 0.9212, 0.693, 0.8618], ["O", 0.4441, 0.0643, 0.8578], ["O", 0.9675, 0.8461, 0.7283], ["O", 0.851, 0.6616, 0.6266], ["O", 0.973, 0.815, 0.8158], ["O", 0.0099, 0.1868, 0.9184], ["O", 0.3175, 0.6449, 0.8099], ["O", 0.502, 0.9882, 0.6291], ["Ta", 0.3465, 0.0999, 0.8859], ["O", 0.3411, 0.5416, 0.7267], ["O", 0.7327, 0.4328, 0.8481], ["O", 0.8386, 0.1911, 0.9644], ["O", 0.8567, 0.1739, 0.6306], ["O", 0.6718, 0.6069, 0.722], ["O", 0.8908, 0.9279, 0.8875], ["O", 0.4581, 0.1815, 0.6777], ["Ta", 0.5147, 0.6739, 0.8174], ["O", 0.6608, 0.3078, 0.9632], ["O", 0.4427, 0.2905, 0.8661], ["O", 0.1496, 0.3464, 0.6302], ["O", 0.245, 0.7184, 0.7503], ["O", 0.5351, 0.0151, 0.9639], ["Ta", 0.8193, 0.485, 0.6559], ["O", 0.0044, 0.0012, 0.9635], ["O", 0.8317, 0.8728, 0.682], ["O", 0.8343, 0.6277, 0.7758], ["O", 0.5419, 0.838, 0.6758], ["Ta", 0.5632, 0.2687, 0.834], ["O", 0.214, 0.6762, 0.8628], ["O", 0.9803, 0.9544, 0.629], ["O", 0.9807, 0.4807, 0.629], ["O", 0.7142, 0.0636, 0.9071], ["O", 0.5174, 0.988, 0.7832], ["Ta", 0.0178, 0.0247, 0.7046], ["O", 0.4919, 0.1445, 0.9149], ["O", 0.2126, 0.1202, 0.7149], ["O", 0.7567, 0.0306, 0.8453], ["O", 0.5024, 0.5044, 0.9643], ["O", 0.318, 0.6747, 0.9656], ["O", 0.6333, 0.8539, 0.8025], ["O", 0.9565, 0.082, 0.7389], ["O", 0.1576, 0.5173, 0.9184], ["Ta", 0.3134, 0.0284, 0.6957], ["O", 0.6751, 0.3513, 0.6269], ["O", 0.0528, 0.3808, 0.7524], ["O", 0.1561, 0.8272, 0.6276], ["O", 0.4971, 0.669, 0.9161], ["O", 0.191, 0.0682, 0.8528], ["Ge", 0.1837, 0.6743, 0.8257], ["O", 0.457, 0.3445, 0.7446], ["O", 0.6163, 0.4103, 0.8019], ["Ta", 0.1873, 0.6991, 0.939], ["Ta", 0.6532, 0.1611, 0.936], ["O", 0.0025, 0.1691, 0.6814], ["O", 0.114, 0.9524, 0.6759], ["Ta", 0.822, 0.5984, 0.8212], ["O", 0.3043, 0.8584, 0.6778], ["O", 0.3848, 0.3851, 0.6821], ["O", 0.024, 0.6829, 0.9179], ["O", 0.4925, 0.7295, 0.8573], ["O", 0.2258, 0.2999, 0.772], ["O", 0.4944, 0.5617, 0.7831], ["O", 0.0234, 0.5042, 0.9654], ["Ge", 0.7017, 0.8674, 0.6611], ["Ta", 0.1492, 0.1281, 0.9364], ["O", 0.7487, 0.661, 0.9101], ["Ta", 0.2465, 0.2957, 0.8605], ["Ta", 0.4673, 0.476, 0.7172], ["O", 0.8492, 0.3457, 0.6744], ["O", 0.2451, 0.8531, 0.8115]]}, "definitions": "The barrier for holes is the channel's valence edge less the insulator's, and that for electrons is the insulator's conduction edge less the channel's. By our own rule, the glass's valence edge passes over one filled level for every 20 anions, which in oxides usually puts it 0.2 to 0.7 eV under the highest, and with nitrogen can put it further. Its conduction edge passes over up to as many empty levels that are spread over fewer than ten atoms.", "run_times": ["r²SCAN and HSE06 on the channel's crystal (8 atoms): 8 s on 16 vCPUs (Intel Xeon).", "melt, quench and vibrations of the glass with PET-MAD, 6 runs (102 atoms): 1,553 to 2,145 s each on 4 vCPUs (AMD EPYC).", "r²SCAN relaxation of the glass in the DFT code, 6 runs (102 atoms): 282 to 823 s each on 16 vCPUs (Intel Xeon).", "levels of the glass in the DFT code, once with HSE06 and twice with dielectric-dependent PBE0, 6 runs (102 atoms): 458 to 1,643 s each on 16 vCPUs (Intel Xeon).", "melt and quench of the insulator on the channel with PET-MAD, 10 runs (282 atoms): 891 to 1,731 s each on 16 vCPUs (AMD EPYC, Intel Xeon).", "r²SCAN relaxation of the stack in the DFT code, 10 runs (378 atoms): 292 to 641 s each on 16 vCPUs (Intel Xeon)."]}